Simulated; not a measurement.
{"formula": "MnRh2O4", "space_group": "Fd-3m", "property": "effective masses", "method": {"name": "r²SCAN+U without spin–orbit coupling or phonons, as the bare bands' conductivity masses, averaged over each edge's carriers at 300 K", "program": "The DFT code and BoltzTraP2 26.3.1"}, "notes": ["The distance to the next band is the least at one k-point, among the states within 0.1 eV of the edge.", "The moments are held in their order, which a real crystal may have lost at 300 K. Another order, even of nearly the same energy, can halve or double a heavy mass.", "These masses can depend strongly on the U, and with the same U two codes differed by a quarter in one of our tests. Real carriers in such a crystal may hop as small polarons, which are left out.", "The remaining notes are on the crystal's structure and ground state.", "In our tests on oxides, the gap in r²SCAN with a U missed measured ones by 0.5 eV on average, and was about as often too wide as too narrow.", "r²SCAN+U can choose the wrong magnetic order, or give one to a crystal that really has none."], "caution": "Some of these results are doubtful; see the notes after them.", "values": {"electron_mass_mₑ": 0.68, "electron_density_of_states_mass_mₑ": 1.4, "effective_density_of_conduction_states_at_300_K_per_cm3": 4.1e+19, "conduction_bottom_at": "X", "distance_to_the_next_conduction_band_of_its_spin_eV": 0.41, "hole_mass_mₑ": 4.5, "hole_density_of_states_mass_mₑ": 17, "effective_density_of_valence_states_at_300_K_per_cm3": 1.8e+21, "valence_top_at": "X", "distance_to_the_next_valence_band_of_its_spin_eV": 0.0}, "structure": {"origin_choice": 2, "cell": {"a": 8.634}, "sites": [["Mn", "8a", 0.125, 0.125, 0.125], ["Rh", "16d", 0.5, 0.5, 0.5], ["O", "32e", 0.2627, 0.2627, 0.2627]], "relaxed_in": "r²SCAN+U (U = 1.7 eV on Mn)", "starting_structure": "a calculated one from the Materials Project"}, "ground_state": {"method": "r²SCAN+U", "program": "dft", "energy_above_hull_meV_per_atom": 0, "magnetic_order": "antiferromagnetic"}, "notes_on_the_results": {"notes": ["Two bands of one spin meet at the valence top.", "The gap of these bands, 1.31 eV, is well under HSE06's, 2.74, but HSE06 can overstate the gaps of such compounds, so either may be the nearer."], "on_the_method": {"known_error": "We have no test on magnets or on bands as narrow as its holes', whose masses depend strongly on the functional and the U, and whose real carriers often hop as small polarons."}}, "run_times": {"this_property": ["r²SCAN+U single point with band energies (14 atoms, 6×6×6 k-mesh, bands at 20 k-points, spin-polarised): 41 s on 4 vCPUs (AMD EPYC).", "r²SCAN+U single point with band energies, 4 runs (14 atoms, 6×6×6 k-mesh, spin-polarised): from 26 s (bands at 98 k-points) to 54 s (bands at 320 k-points) on 16 vCPUs (AMD EPYC), summing to 2.6 min.", "BoltzTraP2, band interpolation and Boltzmann transport (14 atoms, 16 bands, 198 irreducible k-points): 12 s on 4 vCPUs (AMD EPYC).", "Together these used 46 vCPU-minutes."]}}